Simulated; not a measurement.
{"formula": "GaCrSnO6", "space_group": "P4_2nm", "property": "magnetocrystalline anisotropy and orbital moments", "method": {"name": "r²SCAN with spin–orbit coupling, by second variation with a local stand-in for r²SCAN's exchange–correlation kernel in the spins' response", "program": "dft", "known_error": "On 20 ferromagnetic metals in our tests, given their measured structures and orders, it had the measured easy direction for 15 and the anisotropy constant within a factor of two for 10, but another order can reverse its sign."}, "notes": ["These values belong to the calculated collinear order, which may well not be the real one, and another order would have others.", "The finest k-mesh has 1,728 points, with 110 empty bands and a smearing of 0.1 eV.", "An element's sites are numbered as they come in the structure.", "The remaining notes are on the crystal's structure and ground state.", "r²SCAN+U can choose the wrong magnetic order, or give one to a crystal that really has none."], "caution": "The crystal's structure or ground state is in some doubt; see the notes after the results.", "values": {"anisotropy_constant_MJ_per_m3": null}, "structure": {"cell": {"a": 4.545, "c": 9.075}, "sites": [["Ga", "2a", 0, 0, 0], ["Cr", "2a", 0, 0, 0.3328], ["Sn", "2a", 0, 0, 0.6663], ["O", "4c", 0.1851, 0.1851, 0.1726], ["O", "4c", 0.1962, 0.1962, 0.4874], ["O", "4c", 0.2119, 0.2119, 0.8376]], "relaxed_in": "r²SCAN+U (U = 1 eV on Cr)", "starting_structure": "a calculated one from the Alexandria database"}, "ground_state": {"method": "r²SCAN+U", "program": "dft", "energy_above_hull_meV_per_atom": 123, "magnetic_order": "ferromagnetic", "kind_of_order_is_decided_in_this_method": false}, "notes_on_the_results": {"notes": ["None of the figures below is given as a value, since r²SCAN opens a gap that the crystal lacks in its ground state.", "Spin–orbit coupling is added to the collinear state by second variation. In r²SCAN the spin moments within atomic spheres are Cr 1.06, O1 −0.03, O2 −0.04, O3 −0.07 μB. This calculation leaves out the U, so its moments and gap differ from the ground state's. The net spin moment gives μ₀M = 0.12 T. Without spin–orbit coupling, and on a rough k-mesh, the gap is about 0.1 eV, though the ground state's bands touch or overlap between its points.", "The easy axis comes out as c. Spins at right angles to it, along a, cost 0.0097 meV per magnetic atom more, so K = 0.0166 MJ/m³, to within about 0.0002 from the k-points and their smearing.", "Orbital moments within atomic spheres, in second variation, with the spins along c and then along a, and positive where parallel to the atom's spin: Cr −0.019 and −0.018 μB.", "The remaining notes are on the crystal's structure and ground state.", "The magnetic order is undecided, since the lowest states are too close to rank with confidence.", "The crystal comes out as a metal with its U, which suits insulators: a U favours moments, and an order of charges or orbitals that would open a gap can be missed."]}, "run_times": {"this_property": ["r²SCAN single point with force-theorem magnetic anisotropy, 2 runs (18 atoms, 216 k-points, spin-polarised): 54 s and 2.6 min (1,728-point k-mesh for the non-self-consistent bands) on 16 vCPUs (AMD EPYC).", "pymatgen, Ewald sums of magnetic dipoles: 1 s on 4 vCPUs (AMD EPYC).", "Together these used 56 vCPU-minutes."]}}